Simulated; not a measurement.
{"formula": "Na3LiPa2Se6", "space_group": "C2/m", "property": "orbital make-up of the electronic states", "method": {"name": "r²SCAN+rVV10, with Löwdin's projections of the states", "program": "our DFT code", "known_error": "In our tests on 61 crystals, our DFT code and VASP agreed within 0.05 eV on a centre and 1 point on a share nine times in ten, but another choice of orbitals often changes a share by 10 to 60% of itself, and typically moves a centre by 0.1 eV, or by 0.3 for an early metal's d and 0.7 for a metal's p."}, "notes": ["Our DFT code projects the states on free atoms' orbitals, made orthogonal by Löwdin's method, and our own script averages over energy, so counts and shares are approximate.", "A shell's centre is the mean energy of the middle 80% of its filled states, over all its element's atoms, and its marks are the means around their 10% and 90% points. Its count includes its share of the bonds, so a formally empty shell has one too.", "Energies are from the valence-band top, and states are counted down to −12 eV, or −17 for Pa 6d and Se 4p. A shell may have gaps between its marks, so its centre is a mean and needn't be a level. Weight in a distant band can pull a mark far out, and the centre too.", "In reality the 5f states of Pa are much changed by spin–orbit coupling and by correlation, which are left out, so their figures are only a rough guide.", "The shares of the highest filled and the lowest empty state are means over any states that are degenerate with them. Those within 0.3 eV can differ, since a flatter band nearby can outweigh that state.", "The rest of the states lies in shells that aren't named, such as most elements' outer s, or in no orbital, as between the atoms. Most metals' empty p shells aren't projected on, so their neighbours' counts and shares take in part of that weight.", "The d shell of Pa is wide enough to take in part of the neighbours' states, so its weight in the filled states can be too high.", "These states are calculated without spin–orbit coupling, which would split Se 4p.", "The remaining notes are on the crystal's structure and ground state.", "Few compounds of Pa have been made, so a missing competing phase is likelier than usual.", "A partly filled 5f shell has several states in r²SCAN, and a calculation can end in one that is up to 0.1 eV per atom above the lowest, with another gap and another ranking of the magnetic orders.", "r²SCAN puts the filled 5f levels of protactinium too high and the empty ones too low, so the real gap may be much wider than r²SCAN's.", "With spin–orbit coupling a gap in r²SCAN+rVV10 is usually too narrow, so it needn't be nearer the real one than the gap without.", "r²SCAN+rVV10 can choose the wrong magnetic order, or give one to a crystal that really has none."], "caution": "The crystal's structure or ground state is in some doubt; see the notes after the results.", "values": {"filled_shells": {"Pa 6d": {"electrons_per_atom": 2.4, "centre_eV": null, "lower_mark_eV": null, "upper_mark_eV": -2.7}, "Pa 5f": {"electrons_per_atom": 1.8, "centre_eV": -1.03, "lower_mark_eV": -3.0, "upper_mark_eV": 0.0}, "Se 4p": {"electrons_per_atom": 4.7, "centre_eV": -3.02, "lower_mark_eV": -4.3, "upper_mark_eV": -2.0}}, "shares_within_0.3_eV_of_the_valence_band_top_percent": {"Pa 5f": 98, "Se 4p": 1, "Pa 6d": 1}, "shares_within_0.3_eV_of_the_conduction_band_bottom_percent": {"Pa 5f": 77, "Pa 6d": 14, "Se 4p": 4, "the rest": 4}, "shares_of_the_highest_filled_state_percent": {"Pa 5f": 99, "Se 4p": 1}, "shares_of_the_lowest_empty_state_percent": {"Pa 5f": 64, "Pa 6d": 24, "Se 4p": 4, "the rest": 8}}, "structure": {"cell": {"a": 7.202, "b": 12.466, "c": 7.231, "beta": 109.38}, "sites": [["Na", "2a", 0, 0, 0], ["Na", "4g", 0, 0.3364, 0], ["Li", "2d", 0, 0.5, 0.5], ["Pa", "4h", 0, 0.167, 0.5], ["Se", "4i", 0.2386, 0, 0.7341], ["Se", "8j", 0.2475, 0.3305, 0.7332]], "relaxed_in": "r²SCAN+rVV10", "starting_structure": "a calculated one from the Alexandria database"}, "ground_state": {"method": "r²SCAN+rVV10", "program": "our DFT code", "energy_above_hull_meV_per_atom": 3, "magnetic_order": "antiferromagnetic"}, "notes_on_the_results": {"notes": ["Part of Pa 6d lies far down, among the s bands, which pull its lower mark down to −13.1 eV, and can pull its centre too, which comes out at −4.80 eV, so neither is given as a value.", "The remaining notes are on the crystal's structure and ground state.", "The ground state's moments on protactinium are the spins alone, without the orbital moments that spin–orbit coupling brings. The real moments on protactinium, and their order, may be quite different, or they may vanish."]}, "run_times": {"this_property": ["Our DFT code, r²SCAN+rVV10 single point with density of states (12 atoms, 5×5×5 k-mesh, 800-point k-mesh for the density of states, spin-polarised): 1.8 min on 16 vCPUs (AMD EPYC)."]}}